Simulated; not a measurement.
{"material": "amorphous SiO₂/largely crystalline HfO₂ with an oxide layer of 50% Lu and 50% Mo", "family": "dipole layers between amorphous silica and largely crystalline hafnia", "design": {"dopant": "Lu", "codopant": "Mo", "share": 50}, "added_cations_1e14_per_cm2": {"Lu": 3.63, "Mo": 3.63}, "method": "Learned potentials made this structure. NEP89 quenched the two films, and PET-MAD relaxed them, and then, with every mass set to 25 u, melted the middle of the stack at 5000 K, held it at 3200 K for 4.5 ps, cooled it to 1400 K in 9 ps and then to 100 K, and relaxed it. r²SCAN at 500 eV (PAW, Γ point, dipole correction) then relaxed it for up to 12 steps, towards 0.12 eV/Å. Atoms tagged 0 stayed where the potentials put them, and those tagged 2 moved as one body. The undoped stacks' and crystalline oxides' values were calculated beforehand in the DFT code, with the same PAW files. A threshold shift is the vacuum step of a blank, which is the same stack with a layer of HfO₂, less this stack's.", "check_against_measurements": "This method missed its check: for six elements, differences between mean shifts were 0.32 V off, where 0.25 was allowed and predicting no change gives 0.44. That supports a large change's direction, and not its size. The other quantities are unchecked. No measured shift was compared for Lu. No measured shift was compared for Mo.", "limits": "There is no silicon channel, gate metal or fixed charge, and the layer was put at the interface by hand. The potentials have no explicit long-range electrostatics. PET-MAD's energies favour large dipoles more than r²SCAN's do, so it probably exaggerates differences between layers. The slab's free faces can set its gap. The melt's height is fixed by an assumed volume for each oxide, which the added thickness mostly repeats.", "note": "This is one small glass. Its step scatters from glass to glass by 0.6 to 1.2 V, depending on the layer, so only the mean of many is a prediction. A state's shares are as the DFT code divides it among the atoms, and another division would give other shares.", "zero_of_the_shifts": "The blank only adds HfO₂ to HfO₂, which should shift nothing, yet its vacuum step lies 0.26 ± 0.05 V from that of the stack with no layer, for an unknown cause. So the zero of these shifts is unsure by about that much, and those from the blank were mostly more negative than the measured ones. This layer's mean shift is negative from the blank and positive from the stack with no layer, so the calculation doesn't show which way it moves a threshold.", "threshold_shift_of_all_cells_V": {"mean": -0.122, "standard_error": 0.081, "cells": 127, "mean_from_the_stack_with_no_layer": 0.147}, "r2SCAN": {"vacuum_step_hafnia_less_silica_eV": -0.314, "slab_gap_eV": 2.285, "highest_filled_state_shares": {"O": 0.94, "Si": 0.0, "Hf": 0.05, "Lu": 0.01, "Mo": 0.0}, "lowest_empty_state_shares": {"O": 0.41, "Si": 0.02, "Hf": 0.0, "Lu": 0.01, "Mo": 0.57}, "threshold_shift_V": -1.104, "largest_force_left_eV_per_angstrom": 0.087, "dopants": {"Lu": {"effective_coordination_number": 5.87, "oxygen_bond_angstrom": 2.225, "share_of_its_oxygens_on_Si": 0.36, "share_of_its_oxygens_on_Hf": 0.55}, "Mo": {"effective_coordination_number": 3.81, "oxygen_bond_angstrom": 1.776, "share_of_its_oxygens_on_Si": 0.19, "share_of_its_oxygens_on_Hf": 0.25}}, "Si_O_Si_bridges": 42, "oxygens_on_one_Si": 12, "O_O_bonds": 0}, "structure_from_the_learned_potentials": {"cell_angstrom": [10.5, 10.5, 30.0], "elements": "O O O O O O Si O O O O O Si Si O O Si O O Si O O Si Si O O O Si O Si Si O O O O O Si O O O Si O O Si Si Si O Si Si Si Si Si O O Si Si O O O O O Si O O Si O O O O O O O Hf O Hf Hf O Hf Hf Hf O Hf O O O O O O O Hf Hf O Hf Hf O O O O Hf O O O Hf O O O O Hf O O O O O Hf O O O Hf Hf Hf O Hf O O O Hf Hf O O O O O O O O O O Hf Hf O O O Hf O O O O O O Lu Lu Mo Mo O Lu Mo O O O O Lu Mo O O O O O O O O", "tags": "11011101000011110100001111110101011001101010001011111001111110011000000121112121222212212121211121221121211211122111211112222122112212222121112211111111111111111111111111", "positions_angstrom": [[7.468, 3.466, 11.754], [6.711, 6.886, 19.052], [5.738, 10.232, 6.314], [6.876, 7.645, 13.134], [2.931, 5.048, 15.15], [6.324, 1.274, 11.089], [6.43, 6.566, 7.542], [1.966, 7.614, 11.581], [1.25, 0.537, 7.427], [0.655, 1.933, 5.306], [3.642, 8.702, 6.752], [6.142, 5.999, 9.064], [5.07, 0.842, 12.012], [5.202, 6.911, 10.016], [10.064, 1.292, 9.069], [5.597, 9.935, 12.694], [0.728, 7.141, 7.943], [2.216, 1.763, 9.507], [9.621, 7.134, 5.396], [8.644, 1.46, 8.281], [10.139, 5.967, 7.7], [3.02, 0.403, 5.634], [8.218, 6.909, 13.65], [7.197, 5.018, 15.737], [8.019, 9.386, 11.64], [6.848, 4.266, 14.303], [0.082, 9.582, 11.318], [0.318, 8.236, 14.528], [0.461, 9.756, 5.201], [6.572, 8.818, 12.064], [0.999, 1.764, 8.463], [4.478, 5.986, 11.169], [2.16, 6.698, 7.29], [0.665, 7.533, 9.518], [4.497, 1.959, 12.981], [4.944, 6.432, 6.827], [1.363, 0.512, 5.81], [7.814, 2.412, 9.311], [8.946, 6.872, 17.515], [7.773, 0.113, 8.055], [3.15, 0.408, 9.552], [8.379, 9.39, 5.884], [1.435, 9.138, 13.886], [7.14, 9.61, 6.941], [4.124, 10.233, 6.691], [3.674, 7.267, 7.462], [8.482, 5.608, 12.737], [10.28, 2.947, 6.291], [1.17, 8.676, 10.543], [9.293, 10.303, 12.017], [0.05, 2.967, 14.549], [7.662, 2.109, 10.899], [0.76, 6.831, 15.317], [0.056, 8.493, 7.347], [9.87, 8.713, 5.894], [1.544, 5.424, 15.798], [8.134, 4.0, 16.566], [2.181, 9.611, 9.713], [8.949, 1.282, 11.46], [10.291, 9.089, 15.859], [1.315, 2.294, 13.792], [9.252, 5.818, 6.344], [8.962, 2.128, 6.829], [5.9, 8.148, 10.737], [7.992, 4.113, 13.118], [9.746, 4.379, 5.7], [3.961, 7.389, 9.058], [6.796, 8.162, 7.605], [7.65, 5.815, 6.749], [4.055, 0.388, 8.185], [0.745, 3.134, 7.607], [3.969, 0.422, 10.904], [5.219, 6.616, 23.269], [3.574, 9.929, 15.397], [1.67, 0.238, 19.308], [9.17, 2.604, 17.496], [5.218, 2.732, 24.742], [6.885, 8.241, 20.641], [3.469, 4.028, 24.372], [0.231, 7.634, 17.435], [1.719, 2.732, 24.744], [6.97, 9.279, 24.37], [10.469, 0.249, 22.984], [6.969, 2.778, 22.788], [3.424, 9.653, 18.963], [5.221, 7.984, 24.74], [5.219, 10.424, 24.794], [4.984, 0.706, 17.296], [3.467, 2.777, 22.787], [3.334, 2.872, 20.736], [3.469, 9.278, 24.37], [2.954, 1.968, 18.947], [6.967, 4.028, 24.372], [2.023, 5.671, 19.507], [8.808, 9.348, 20.883], [1.513, 4.074, 20.652], [3.469, 0.25, 22.98], [10.162, 1.831, 15.685], [8.717, 6.614, 23.27], [10.472, 8.028, 22.784], [3.623, 6.89, 19.08], [10.442, 1.442, 19.038], [10.469, 9.276, 24.371], [1.717, 9.329, 20.784], [3.47, 5.5, 22.983], [8.705, 6.86, 21.097], [5.2, 2.079, 21.024], [1.718, 6.614, 23.268], [8.744, 4.035, 20.969], [6.609, 4.389, 19.52], [5.02, 8.265, 17.053], [8.719, 7.983, 24.741], [8.718, 10.425, 24.799], [7.106, 2.809, 20.636], [2.22, 8.208, 17.019], [0.005, 9.297, 18.805], [10.47, 2.776, 22.79], [8.732, 0.106, 19.312], [10.494, 8.179, 20.736], [10.353, 2.899, 20.597], [6.105, 5.676, 16.744], [5.22, 1.365, 23.269], [3.47, 8.027, 22.785], [1.719, 5.174, 24.795], [5.218, 5.174, 24.797], [5.24, 5.529, 18.655], [1.719, 1.364, 23.272], [8.72, 2.733, 24.745], [0.207, 6.724, 19.32], [3.792, 4.503, 19.715], [8.715, 5.174, 24.798], [6.968, 5.5, 22.982], [1.857, 6.82, 21.162], [6.972, 8.029, 22.784], [1.718, 7.982, 24.739], [6.971, 0.252, 22.982], [1.72, 10.423, 24.797], [3.696, 8.294, 20.66], [10.468, 4.028, 24.374], [5.315, 9.413, 20.834], [5.232, 6.888, 21.178], [2.115, 0.418, 17.231], [8.721, 1.365, 23.273], [10.467, 5.5, 22.984], [8.711, 1.457, 21.101], [7.762, 1.972, 18.843], [2.061, 5.198, 9.803], [9.562, 7.796, 13.587], [9.976, 3.919, 18.735], [8.589, 5.578, 19.39], [1.606, 0.392, 15.1], [3.602, 9.292, 17.045], [2.616, 5.916, 11.21], [7.326, 9.323, 18.784], [7.135, 7.899, 17.129], [3.848, 2.003, 17.288], [9.282, 3.289, 13.63], [1.48, 5.712, 17.413], [7.434, 1.401, 14.947], [8.793, 0.45, 17.145], [3.211, 3.339, 13.858], [8.519, 0.171, 15.336], [4.674, 3.521, 17.51], [2.247, 4.773, 12.457], [1.699, 1.533, 21.077], [9.484, 0.01, 13.643], [7.915, 6.415, 15.177], [3.134, 2.159, 15.645], [0.441, 4.263, 15.439], [7.506, 9.255, 15.408]]}, "structure_after_r2SCAN": {"cell_angstrom": [10.5, 10.5, 30.0], "elements": "O O O O O O Si O O O O O Si Si O O Si O O Si O O Si Si O O O Si O Si Si O O O O O Si O O O Si O O Si Si Si O Si Si Si Si Si O O Si Si O O O O O Si O O Si O O O O O O O Hf O Hf Hf O Hf Hf Hf O Hf O O O O O O O Hf Hf O Hf Hf O O O O Hf O O O Hf O O O O Hf O O O O O Hf O O O Hf Hf Hf O Hf O O O Hf Hf O O O O O O O O O O Hf Hf O O O Hf O O O O O O Lu Lu Mo Mo O Lu Mo O O O O Lu Mo O O O O O O O O", "tags": "11011101000011110100001111110101011001101010001011111001111110011000000121112121222212212121211121221121211211122111211112222122112212222121112211111111111111111111111111", "positions_angstrom": [[7.53, 3.264, 11.888], [7.038, 6.596, 19.123], [5.738, 10.232, 6.314], [6.983, 7.503, 13.213], [3.193, 4.888, 15.164], [6.387, 1.114, 11.029], [6.43, 6.566, 7.542], [2.024, 7.525, 11.559], [1.25, 0.537, 7.427], [0.655, 1.933, 5.306], [3.642, 8.702, 6.752], [6.142, 5.999, 9.064], [5.153, 0.708, 11.989], [5.18, 6.86, 10.029], [10.071, 1.275, 9.05], [5.655, 9.81, 12.7], [0.728, 7.141, 7.943], [2.214, 1.724, 9.512], [9.621, 7.134, 5.396], [8.644, 1.46, 8.281], [10.139, 5.967, 7.7], [3.02, 0.403, 5.634], [8.305, 6.723, 13.742], [7.415, 4.762, 15.873], [8.087, 9.233, 11.692], [7.041, 3.994, 14.46], [0.143, 9.484, 11.341], [0.465, 7.992, 14.59], [0.461, 9.756, 5.201], [6.646, 8.666, 12.137], [0.999, 1.764, 8.463], [4.465, 5.865, 11.121], [2.16, 6.698, 7.29], [0.669, 7.502, 9.512], [4.648, 1.847, 12.968], [4.944, 6.432, 6.827], [1.363, 0.512, 5.81], [7.859, 2.391, 9.361], [9.218, 6.591, 17.564], [7.773, 0.113, 8.055], [3.158, 0.372, 9.564], [8.379, 9.39, 5.884], [1.558, 8.898, 13.913], [7.14, 9.61, 6.941], [4.124, 10.233, 6.691], [3.674, 7.267, 7.462], [8.541, 5.41, 12.836], [10.28, 2.947, 6.291], [1.225, 8.603, 10.55], [9.352, 10.166, 12.066], [0.243, 2.719, 14.559], [7.721, 1.978, 10.935], [0.958, 6.584, 15.342], [0.056, 8.493, 7.347], [9.87, 8.713, 5.894], [1.788, 5.204, 15.81], [8.429, 3.8, 16.682], [2.207, 9.56, 9.704], [9.0, 1.129, 11.468], [10.481, 8.832, 15.931], [1.472, 2.017, 13.77], [9.252, 5.818, 6.344], [8.962, 2.128, 6.829], [5.931, 8.017, 10.819], [8.129, 3.894, 13.231], [9.746, 4.379, 5.7], [3.961, 7.389, 9.058], [6.796, 8.162, 7.605], [7.65, 5.815, 6.749], [4.055, 0.388, 8.185], [0.745, 3.134, 7.607], [3.996, 0.356, 10.906], [5.549, 6.224, 23.32], [3.765, 9.627, 15.383], [1.976, -0.092, 19.362], [9.442, 2.332, 17.572], [5.548, 2.34, 24.794], [7.199, 7.918, 20.712], [3.798, 3.636, 24.424], [0.491, 7.344, 17.492], [2.049, 2.34, 24.796], [7.3, 8.887, 24.421], [10.799, -0.143, 23.035], [7.298, 2.386, 22.839], [3.705, 9.322, 18.983], [5.551, 7.592, 24.792], [5.548, 10.032, 24.846], [5.192, 0.372, 17.26], [3.796, 2.385, 22.839], [3.658, 2.521, 20.788], [3.799, 8.886, 24.421], [3.253, 1.644, 18.99], [7.296, 3.636, 24.424], [2.296, 5.315, 19.552], [9.117, 9.016, 20.947], [1.828, 3.716, 20.709], [3.799, -0.142, 23.032], [10.383, 1.609, 15.723], [9.046, 6.222, 23.322], [10.802, 7.636, 22.835], [3.871, 6.563, 19.114], [10.751, 1.133, 19.084], [10.799, 8.884, 24.423], [2.027, 8.976, 20.836], [3.8, 5.109, 23.034], [9.035, 6.515, 21.151], [5.523, 1.738, 21.071], [2.048, 6.222, 23.319], [9.073, 3.696, 21.029], [6.927, 4.071, 19.601], [5.284, 8.001, 17.037], [9.049, 7.591, 24.792], [9.048, 10.033, 24.851], [7.422, 2.488, 20.702], [2.465, 7.928, 17.033], [0.3, 9.0, 18.873], [10.799, 2.384, 22.842], [9.048, -0.21, 19.374], [10.79, 7.847, 20.803], [10.672, 2.557, 20.663], [6.323, 5.376, 16.892], [5.55, 0.973, 23.321], [3.8, 7.635, 22.837], [2.048, 4.782, 24.847], [5.548, 4.782, 24.848], [5.538, 5.247, 18.833], [2.048, 0.972, 23.323], [9.05, 2.341, 24.796], [0.516, 6.425, 19.365], [4.087, 4.17, 19.793], [9.045, 4.782, 24.85], [7.297, 5.108, 23.034], [2.174, 6.447, 21.208], [7.302, 7.637, 22.836], [2.048, 7.59, 24.79], [7.301, -0.14, 23.033], [2.049, 10.031, 24.849], [3.975, 7.936, 20.705], [10.798, 3.636, 24.425], [5.598, 9.036, 20.909], [5.535, 6.482, 21.183], [2.386, 0.138, 17.267], [9.05, 0.973, 23.324], [10.796, 5.108, 23.036], [9.027, 1.11, 21.152], [8.072, 1.68, 18.911], [1.995, 5.117, 9.881], [9.679, 7.568, 13.676], [10.311, 3.613, 18.787], [8.898, 5.252, 19.432], [1.827, 0.131, 15.141], [3.854, 9.005, 17.04], [2.618, 5.794, 11.28], [7.62, 9.034, 18.853], [7.384, 7.617, 17.201], [4.077, 1.69, 17.297], [9.463, 3.092, 13.668], [1.718, 5.428, 17.426], [7.614, 1.198, 15.1], [9.063, 0.188, 17.203], [3.323, 3.149, 13.906], [8.696, -0.057, 15.419], [4.945, 3.168, 17.547], [2.283, 4.665, 12.548], [2.034, 1.165, 21.127], [9.583, -0.167, 13.679], [8.018, 6.208, 15.268], [3.296, 1.926, 15.668], [0.736, 4.017, 15.386], [7.684, 9.029, 15.492]]}, "run_times": ["melt and quench of 2 cells with the learned potential PET-MAD, 64 runs (170 atoms): 2,502 to 6,261 s each on 4 vCPUs (AMD EPYC, Intel Xeon).", "r²SCAN relaxation, 128 runs (170 atoms): 121 to 1,230 s each on 16 vCPUs (AMD EPYC, Intel Xeon).", "HSE06 single point, 4 runs (170 atoms): 420 to 879 s each on 16 vCPUs (AMD EPYC)."]}